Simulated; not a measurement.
{"formula": "MgCu5Al2", "space_group": "I4_1/amd", "property": "plasma frequency and Fermi velocity", "method": {"name": "r²SCAN", "program": "The DFT code and BoltzTraP2 26.3.1", "known_error": "In our tests on 28 metals, its plasma frequencies missed the measured ones by 13% in the median and were mostly too high, most of all in the magnets Fe and FeSn, at 1.7 and 2.6 times the measured."}, "notes": ["BoltzTraP2 interpolated the bands from 4641 irreducible k-points. The sums over the Fermi surface are at 300 K, without spin–orbit coupling. The plasma frequency is Drude's, unscreened. All electrons are taken to have one mean free path λ, which isn't calculated. Correlations that make electrons heavier are left out."], "structure": {"origin_choice": 2, "cell": {"a": 5.887, "c": 11.955}, "sites": [["Mg", "4a", 0, 0.75, 0.125], ["Cu", "4b", 0, 0.25, 0.375], ["Cu", "16f", 0.2661, 0, 0], ["Al", "8e", 0, 0.25, 0.1201]], "relaxed_in": "r²SCAN", "starting_structure": "a calculated one from the Open Quantum Materials Database"}, "values": {"plasma_frequency_eV": 7.51, "rms_fermi_velocity_1e5_m_per_s": 10.8, "resistivity_times_mean_free_path_1e-16_ohm_m2": 9.63, "lowest_plasma_frequency_eV": 7.42, "highest_plasma_frequency_eV": 7.55, "resistivity_times_mean_free_path_along_best_axis_1e-16_ohm_m2": 9.48, "resistivity_times_mean_free_path_along_worst_axis_1e-16_ohm_m2": 9.97}, "ground_state": {"method": "r²SCAN", "program": "dft", "energy_above_hull_meV_per_atom": 59, "magnetic_order": "none"}, "notes_on_the_results": {"notes": ["The plasma frequency is 7.55 eV in the ab plane and 7.42 along c, with a root mean square of 7.51. On their own k-mesh, these sums have 0.24 states per eV and atom at the Fermi level.", "The resistivity times λ is 9.48 × 10⁻¹⁶ Ω m² in the ab plane and 9.97 along c, with a harmonic mean of 9.63."]}, "run_times": {"this_property": ["r²SCAN single point with band energies, 19 runs (16 atoms, 245 k-points): from 12 s (bands at 46 k-points) to 56 s (bands at 663 k-points) on 16 vCPUs, summing to 11 min.", "BoltzTraP2, band interpolation and Boltzmann transport, 5 runs (16 atoms): from 17 s (8 bands, 105 irreducible k-points) to 32 s (8 bands, 1,590 irreducible k-points) on 4 vCPUs (AMD EPYC), summing to 1.8 min.", "BoltzTraP2, band interpolation and Boltzmann transport (16 atoms, 8 bands, 4,641 irreducible k-points): 92 s on 32 vCPUs (AMD EPYC).", "Together these used 3.9 vCPU-hours."]}}